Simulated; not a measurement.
{"formula": "Cs2CrO4", "space_group": "Pnma", "property": "lattice thermal conductivity", "of": {"temperature_K": 600}, "method": {"name": "the phonons' Boltzmann equation with three-phonon, four-phonon and isotope scattering, and wave-like tunnelling between branches, on forces from r²SCAN", "program": "The DFT code, phono3py 4.13 and FourPhonon 1.3, with our own scripts for the force constants", "known_error": "In our tests near 300 K, some in PBEsol, crystals that were too anharmonic for this method or had imaginary modes came out at 0.3 to 4 times the measured value."}, "notes": ["An element's sites are numbered in the order in which the structure lists them.", "Wavevectors q are in the reciprocal axes of the conventional cell.", "The remaining notes are on the crystal's structure and ground state.", "In a chromate or an alkali metal's vanadate, the gap in r²SCAN can be too wide, as four were by 15 to 23% in our tests."], "caution": "Some of these results are doubtful; see the notes after them.", "structure": {"cell": {"a": 8.452, "b": 6.295, "c": 11.216}, "sites": [["Cs", "4c", 0.0153, 0.25, 0.1949], ["Cs", "4c", 0.3315, 0.25, 0.9101], ["Cr", "4c", 0.2647, 0.25, 0.5799], ["O", "4c", 0.208, 0.25, 0.4393], ["O", "4c", 0.4583, 0.25, 0.5876], ["O", "8d", 0.1948, 0.0361, 0.6455]], "relaxed_in": "r²SCAN", "starting_structure": "a measured one from the Crystallography Open Database"}, "values": {"conductivity_W_per_m_K": null}, "ground_state": {"method": "r²SCAN", "program": "dft", "energy_above_hull_meV_per_atom": 0, "magnetic_order": "none"}, "notes_on_the_results": {"notes": ["The conductivity isn't settled, since the calculation gives its phonons a mean width of 39.1% of their frequencies, counting none as over 100%, which is too wide for the method, whose limit is 8%. That width may be the method's error, since the crystal has stiff bonds, with phonons up to 959 cm⁻¹, and where such bonds swing, as in a molecular ion, this method can overstate four-phonon scattering. Without four-phonon scattering, whose calculated rates are unsure once they are so high, the mean width would be 7.3%. The fitted force constants give no imaginary phonon.", "The solution itself came to 0.55 W/(m K), as a mean over directions. That and the figures below may be far off, and count as no values. In our tests, crystals that were too anharmonic mostly came out at 0.4 to 0.9 times their measured conductivities, but CuI at 4 times. The force constants were fitted to the forces in 50 randomly displaced supercells, with Born charges found by perturbation theory with r²SCAN.", "By direction, the solution came to 0.55 W/(m K) along a, 0.58 along b and 0.53 along c.", "The heat capacity is 1.79 MJ/(m³ K). In displacements as large as classical thermal motion's, the cubic forces are 24% of the harmonic ones. The strongest bonds set that figure, which says little of a loosely held atom. Over all the modes, most of which carry little heat, the phonons' widths are on average 39.1% of their frequencies, and would be 7.3% without four-phonon scattering. Four-phonon collisions make 41% of the scattering of those that carry the heat.", "Half of the heat is carried by phonons below 25 cm⁻¹, and nine tenths below 62, in a spectrum that reaches 959 and whose widest gap runs from 407 to 897. Half is carried by free paths of over 3.3 nm, in modes that hold 0.52% of the heat capacity. Half is carried by phonons that are faster than 1.6 km/s, and half by those that live longer than 2.1 ps. These medians follow whichever modes still carry the heat, so more scattering can raise them.", "By frequency, 34% of the heat is carried below 20 cm⁻¹, and from there, in steps of 10 cm⁻¹, the shares are 27, 20, 5, 3, 4 and 2%, with 5% above 80. By branch, counted from the lowest at each wavevector, the first 6 carry 25, 29, 21, 5, 3 and 1%, and the other 78 together 16%.", "These are the 8 modes with the largest shares of the heat on this mesh of 175 wavevectors, each with its number of equivalent wavevectors, its frequency, speed and lifetime, and their joint share: branch 3 at q = (0, 0, 1/5), ×2, 18 cm⁻¹, 2.9 km/s, 6.8 ps, 6.3%; branch 3 at q = (1/5, 0, 0), ×2, 25 cm⁻¹, 3.0 km/s, 3.6 ps, 5.5%; branch 3 at q = (1/5, 0, 1/5), ×4, 30 cm⁻¹, 2.7 km/s, 2.2 ps, 4.0%; branch 2 at q = (1/5, 0, 0), ×2, 14 cm⁻¹, 1.7 km/s, 7.8 ps, 3.7%; branch 2 at q = (0, 0, 1/5), ×2, 10 cm⁻¹, 1.7 km/s, 11 ps, 3.4%; branch 2 at q = (1/5, 0, 1/5), ×4, 16 cm⁻¹, 1.6 km/s, 4.7 ps, 3.0%; branch 1 at q = (1/5, 0, 0), ×2, 13 cm⁻¹, 1.6 km/s, 6.7 ps, 2.9%; branch 1 at q = (0, 1/7, 1/5), ×4, 16 cm⁻¹, 1.6 km/s, 4.3 ps, 2.8%. The modes nearest Γ also stand for the longer waves that the mesh misses, so their shares, and those of the lowest frequencies, depend on the mesh. The four-phonon rates are sampled at random, so the lifetime and share of a mode that is scattered mostly that way can be far off.", "It would be 26% higher without four-phonon scattering, the same with one isotope of each element, and the same by relaxation times. Tunnelling between modes gives 82% of it, or 0.45 W/(m K), which is left out of the shares of the heat above. Our own correction for the longest sound waves, which phono3py's mesh samples poorly, gives 3% of the conductivity. In grains of 100 nm, whose walls scatter every phonon, it is 0.55 W/(m K), or 100% as much. That includes 0.45 W/(m K) of tunnelling, which was calculated again with the walls' scattering added to the modes' widths. Of the heat in those grains, tunnelling aside, half is carried below 26 cm⁻¹ and nine tenths below 63, and the lowest three branches carry 74%. With tunnelling, the conductivity within such a grain is 0.55 W/(m K) along a, 0.57 along b and 0.52 along c. Tunnelling isn't calculated again for the mean values without four-phonon scattering and with one isotope of each element, but is held at 0.45 W/(m K).", "By the fitted force constants, the lowest optical mode at Γ is 31 cm⁻¹, with 73% of its kinetic energy on Cs (42% on Cs2 and 31% on Cs1) and 20% on O (14% on O3); and the lowest mode of the waves that double the cell, at q = (0, 0, 1/2), is 23 cm⁻¹, moving the atoms mostly along b, with 70% of its kinetic energy on Cs (36% on Cs2 and 34% on Cs1), 17% on O and 13% on Cr. Under 40 cm⁻¹ the fit can be off by tens of cm⁻¹, and can hide a weak instability. A mode can be low because its atoms are heavy, so these shares needn't show which atom is held most loosely.", "At 600 K its phonons are strongly damped. Heat then also shifts their frequencies, which is left out, and can change the value by a third or more. The widths and the four-phonon share may be too high, and the conductivity too low, since the crystal has stiff bonds, with phonons up to 959 cm⁻¹, and where such bonds swing, as in a molecular ion, this method can overstate four-phonon scattering.", "A separate calculation of its harmonic spectrum, by frozen waves, found no imaginary mode at its own wavevectors."]}, "run_times": {"this_property": ["Drawing of randomly displaced supercells: 3 s on 4 vCPUs (AMD EPYC).", "r²SCAN single point, 54 runs: from 9 s (84 atoms, 2 k-points) to 43 s (140 atoms, 4 k-points) on 16 vCPUs, summing to 18 min.", "r²SCAN DFPT permittivity and Born charges with their ground state (28 atoms, 16 k-points, further k-points of its own for the field's response): 4 s on one H100 GPU.", "phono3py and FourPhonon, phonon Boltzmann transport with three-phonon scattering and randomly sampled four-phonon processes, after a fit of force constants to given forces (28 atoms, 175 three-phonon q-points): 4.7 min on 16 vCPUs (Intel Xeon).", "Together these used 6.1 vCPU-hours and 4 s of an H100."]}}